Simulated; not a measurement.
{"film": "amorphous In–Ga–Zn oxide (In:Ga:Zn = 1:3:2)", "defect": "an oxygen vacancy", "method": "Plane-wave PAW DFT in VASP 6.6.1, with the potentials In_d, Ga_d_GW, Zn, O and H, at 450 eV, in a periodic amorphous cell of about 72 metal atoms, made self-consistent at the one k-point (¼, ¼, ¼). Each run begins with a rough one in PBEsol, which in a charged cell gives a BRMIX warning, as it starts from neutral atoms. Every run is a single point at a structure that r²SCAN relaxed in our DFT code, in a cell that a learned potential had quenched. A defect's structure is a minimum from a search about one site. It needn't be the lowest there, nor its charge the stable one. The cell has one defect for about 100 O, and a uniform background cancels any charge. Its O are matched to the perfect film's by the least movement, which also names any vacant site, and a distance from the defect is from the nearest of that site and its H. r²SCAN and LAK are meta-GGAs, and HSE06 is a screened hybrid. A quadrupole coupling, as NMR sees it, is C_Q = eQV_zz/h, where V_zz is the largest principal value in size of the electric field gradient at the nucleus, with the atoms at rest and no spin. η is that tensor's asymmetry, from 0 to 1, and near 1 the sign of C_Q means little. Q is 2.85783 for ²H, −25.58 for ¹⁷O, 772 for ¹¹⁵In, 107 for ⁷¹Ga and 122 for ⁶⁷Zn, in mb (Pyykkö, Mol. Phys. 116, 1328, 2018), the last good to 8%. The cores are frozen, so their polarisation is left out. The atoms described are any H, any hydroxyl's O, the nearest metal to any H on metal and, where electrons are trapped, the nearby metal or pair of metals whose spheres gain most s electrons in r²SCAN. Beside an H, those must also match the metals that hold the electrons in our DFT code. If that leaves no O or no metal, the most changed one is added, which is that within 4 Å whose 1s level the defect moves most, up or down. In, Ga and Zn count as bonded to O within 2.65, 2.35 and 2.5 Å, and to H within 2.45, 2.2 and 2.25, and H to O within 1.3.", "film's_making": "The film is modelled by 8 cubic, periodic and stoichiometric cells of 168 atoms, with no surface and no hydrogen of their own. A learned potential cooled each from a melt, at 10 K/ps from 1,900 to 700 K, at no pressure. r²SCAN relaxed the cells to zero pressure, though a cube keeps a shear stress of about 1 GPa, and aged them: it put a vacancy (neutral, and +2) or a proton at each O, or a hydride beside each metal atom, relaxed, undid that and relaxed again, and kept any form that was over 0.04 eV lower with no O–O or metal–metal bond. A wider search can still find lower ones. A sputtered or ALD film isn't made so, and its structure may differ.", "known_errors": "Against PySCF's r²SCAN with all electrons in 11 small molecules, the gradients at In, Ga and Zn were on average 10 to 12% too small with the usual potentials, and 2 to 4% with semicore ones, which free the next s and p shells. With either they were about 4% too small at O, and 3% too large at H. In four cells of amorphous InGaZnO₄, semicore potentials raised In's by 10%, Ga's by 9% and Zn's by 4%. No value here is corrected for that. In five defects' cells with the usual potentials, a cutoff of 600 eV or four k-points moved an element's in r²SCAN by under 1% on average. No larger cell was tried, and no second code has repeated a film.", "lab_check": "Against seven measured couplings of Zn, Ga and O in crystalline oxides and hydroxides, r²SCAN's median miss was 20%, which misses our bar of 15%, LAK's 20% and HSE06's 18%. r²SCAN's were 20 to 26% too small at three Ga, 43% at the one Zn, and up to 17% too large at three O. With semicore potentials, which we tried afterwards, its median miss was 18%. We found none at In or H, or in a film.", "series": "Quadrupole couplings: oxygen vacancies in amorphous In–Ga–Zn oxide (In:Ga:Zn = 1:3:2)", "cell": {"name": "cell 3, site 156", "atoms_with_no_defect": "In12 Ga36 Zn24 O96", "side_Å": 12.78, "film's_density_g/cm³": 5.48}, "charge": "0", "metals_about_the_vacant_site_in_the_perfect_film": "Ga3", "atoms_within_4_Å_of_the_defect_or_described_below,_by_their_numbers_in_this_cell,_xyz_in_Å": "the vacant site: 0.00 0.00 0.00; Ga 32: -0.35 -0.46 -1.32; Ga 13: -1.40 -0.39 0.90; Ga 24: 1.38 1.63 -0.24; O 148: 1.14 0.64 -1.97; O 121: 2.02 0.85 1.34; O 117: -0.19 2.68 0.07; O 120: -0.14 -2.20 -1.75; O 73: -1.72 0.23 -2.36; O 157: -2.33 1.13 1.44; O 149: -2.72 -1.33 -0.22; O 78: 2.27 -2.23 0.68; O 109: -2.03 -1.56 2.24; Ga 42: -1.54 2.79 1.34; Ga 19: 3.06 -0.73 1.45; Ga 16: -3.33 -0.38 -1.66; Ga 43: 2.84 -0.15 -2.43; Zn 53: -1.05 -3.53 -0.80; O 81: 3.57 0.71 -0.99; O 160: 1.96 3.17 -1.09; O 140: 0.54 -2.21 3.15", "nuclei": [{"nucleus": "¹⁷O of atom 148", "is": "the most changed O within 4 Å", "neighbours_(and_how_many_O_each_metal_has)": "Ga at 1.93 Å (4 O), Ga at 1.96 Å (3 O), Ga at 2.01 Å (4 O), In at 2.41 Å (5 O)", "from_the_defect_Å": 2.36, "in_the_perfect_film": "Ga at 1.85 Å (4 O), Ga at 1.86 Å (4 O), In at 2.15 Å (5 O)", "moved_from_there_Å": 0.6, "in_the_perfect_film_in_r²SCAN": {"C_Q_MHz": 4.45, "η": 0.69}, "C_Q_MHz": {"r²SCAN": -3.94, "LAK": -3.78, "HSE06": -4.01}, "η": {"r²SCAN": 0.34, "LAK": 0.32, "HSE06": 0.34}}, {"nucleus": "⁷¹Ga of atom 13", "is": "a metal with a share of the trapped electrons", "neighbours": "O at 1.87, 1.88 and 1.97 Å; nearest metal Ga at 2.47 Å", "from_the_defect_Å": 1.71, "in_the_perfect_film": "O at 1.83, 1.84, 1.86 and 1.88 Å; nearest metal Ga at 2.83 Å", "moved_from_there_Å": 0.17, "s_electrons_gained_in_r²SCAN": 0.11, "in_the_perfect_film_in_r²SCAN": {"C_Q_MHz": 20.2, "η": 0.36}, "C_Q_MHz": {"r²SCAN": -24.7, "LAK": -25.9, "HSE06": -26.3}, "η": {"r²SCAN": 0.97, "LAK": 0.93, "HSE06": 0.95}}, {"nucleus": "⁷¹Ga of atom 32", "is": "a metal with a share of the trapped electrons", "neighbours": "O at 1.80, 1.86 and 1.96 Å; nearest metal Ga at 2.47 Å", "from_the_defect_Å": 1.45, "in_the_perfect_film": "O at 1.78, 1.82, 1.86 and 1.88 Å; nearest metal Ga at 3.07 Å", "moved_from_there_Å": 0.49, "s_electrons_gained_in_r²SCAN": 0.07, "in_the_perfect_film_in_r²SCAN": {"C_Q_MHz": -18.6, "η": 0.84}, "C_Q_MHz": {"r²SCAN": 20.2, "LAK": 20.8, "HSE06": 21.2}, "η": {"r²SCAN": 0.58, "LAK": 0.55, "HSE06": 0.58}}], "other_atoms_within_4_Å": {"columns": "the atom (and its neighbours), its distance from the defect in Å, C_Q in MHz in the perfect film in r²SCAN, the same here in r²SCAN, LAK and HSE06, and η here in r²SCAN", "rows": ["Ga 24 (4 O) 2.14 28.1 -20.1 -20.3 -20.9 0.33", "O 121 (Ga2Zn) 2.57 6.15 6.16 5.82 6.32 0.71", "O 117 (Ga3) 2.69 4.17 4.76 4.37 5.00 0.40", "O 120 (GaZn2) 2.82 5.58 5.58 5.15 5.76 0.36", "O 73 (Ga2Zn) 2.94 4.88 4.96 4.51 5.22 0.36", "O 157 (Ga2Zn) 2.97 5.21 5.38 4.95 5.55 0.24", "O 149 (Ga3) 3.03 3.75 3.83 3.69 3.91 0.76", "O 78 (Ga2Zn) 3.25 6.23 6.06 5.76 6.19 0.66", "O 109 (Ga2Zn) 3.40 5.67 5.48 5.08 5.70 0.26", "Ga 42 (4 O) 3.46 -16.1 -14.9 -14.9 -15.5 0.41", "Ga 19 (4 O) 3.47 -7.8 -7.6 -7.6 -7.8 0.43", "Ga 16 (4 O) 3.74 15.9 15.2 15.1 15.7 0.36", "Ga 43 (4 O) 3.74 -14.2 -21.4 -21.4 -22.1 0.90", "Zn 53 (4 O) 3.77 26.6 27.6 28.1 27.9 0.73", "O 81 (InGa2) 3.77 -2.76 2.85 2.70 2.95 0.85", "O 160 (InGa2) 3.88 3.15 3.25 3.03 3.45 0.36", "O 140 (Ga2Zn) 3.89 -4.63 -4.87 -4.61 -5.07 0.95"]}, "run_times": ["r²SCAN ground state, with core levels and field gradients, in VASP, 2 runs (167 to 168 atoms): 442 to 757 s each on 16 vCPUs (AMD EPYC).", "LAK ground state, with core levels and field gradients, in VASP (167 atoms): 866 s on 16 vCPUs (AMD EPYC).", "HSE06 ground state, with core levels and field gradients, in VASP (167 atoms): 2,039 s on 16 vCPUs (AMD EPYC)."]}